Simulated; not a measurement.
{"formula": "NaBr·2H2O", "space_group": "P2_1/c", "property": "one free layer's structure and bands, and the energy to peel it off the crystal", "method": {"name": "r²SCAN+rVV10, with HSE06 for the gap that is marked so", "program": "dft", "known_error": "In our tests its exfoliation energies lay within the wide scatter of measurements for three crystals and 35% under the one measurement for a fourth, the gaps of 11 monolayers were on average a fifth narrower than tunnelling spectra give on a substrate (which itself narrows them), and the ionisation energies of three dichalcogenides were within 0.15 eV of the usual values on a substrate, so that with the narrow gaps their affinities came out 0.4 to 0.6 eV too large, while wide-gap BN's ionisation energy was 1.5 eV too small. Those tests were all without HSE06."}, "notes": ["Energies are for each Å² that the layer has in the crystal.", "The layers touch through hydrogen atoms and may be held by hydrogen bonds, which hold none of the crystals in our tests.", "X lies along the layer's a, and Y along its b.", "The layer's values leave out spin–orbit coupling.", "The shortest contact between the crystal's layers is H–Br.", "The layer was relaxed with about 14 Å of vacuum between its images, keeping its symmetry, and wasn't tested for distortions or unstable vibrations. Its cell is converged to about 0.3% by its stress, with any steps made between relaxations in fixed cells.", "The space group and the ground state are the bulk crystal's, as are the sizes of the errors in the later notes, though their warnings about the method hold for the layer too.", "The remaining notes are on the crystal's structure and ground state.", "The gap in r²SCAN+rVV10 is typically 20 to 30% too narrow, by our tests."], "caution": "Some of these results are doubtful; see the notes after them.", "structure": {"free_layer": {"layer_group_in_its_standard_setting": "p2_1/b11", "cell": {"a": 6.467, "b": 9.92, "gamma": 90.0}, "columns": ["element", "x", "y", "height_Å"], "atoms": [["Na", 0.4562, 0.8314, -0.1], ["Na", 0.9562, 0.6686, -0.1], ["Na", 0.0438, 0.3314, 0.1], ["Na", 0.5438, 0.1686, 0.1], ["O", 0.2597, 0.6898, -1.442], ["O", 0.7597, 0.8102, -1.442], ["O", 0.3687, 0.0197, -1.438], ["O", 0.8687, 0.4803, -1.438], ["O", 0.1313, 0.5197, 1.438], ["O", 0.6313, 0.9803, 1.438], ["O", 0.2403, 0.1898, 1.442], ["O", 0.7403, 0.3102, 1.442], ["H", 0.2273, 0.7218, -2.325], ["H", 0.7273, 0.7782, -2.325], ["H", 0.4425, 0.0624, -2.163], ["H", 0.9425, 0.4376, -2.163], ["H", 0.3069, 0.5959, -1.561], ["H", 0.8069, 0.9041, -1.561], ["H", 0.2248, 0.0492, -1.542], ["H", 0.7248, 0.4508, -1.542], ["H", 0.2752, 0.5492, 1.542], ["H", 0.7752, 0.9508, 1.542], ["H", 0.1931, 0.0959, 1.561], ["H", 0.6931, 0.4041, 1.561], ["H", 0.0575, 0.5624, 2.163], ["H", 0.5575, 0.9376, 2.163], ["H", 0.2727, 0.2218, 2.325], ["H", 0.7727, 0.2782, 2.325], ["Br", 0.3878, 0.3808, -1.724], ["Br", 0.8878, 0.1192, -1.724], ["Br", 0.1122, 0.8808, 1.724], ["Br", 0.6122, 0.6192, 1.724]], "relaxed_in": "r²SCAN+rVV10"}, "bulk_crystal": {"cell": {"a": 6.553, "b": 10.271, "c": 6.637, "beta": 115.31}, "sites": [["Na", "4e", 0.0099, 0.1674, 0.4533], ["O", "4e", 0.2073, 0.6851, 0.8303], ["O", "4e", 0.2211, 0.0115, 0.7234], ["H", "4e", 0.2183, 0.5969, 0.7807], ["H", "4e", 0.2434, 0.0405, 0.8714], ["H", "4e", 0.3609, 0.7036, 0.9373], ["H", "4e", 0.3707, 0.5135, 0.2392], ["Br", "4e", 0.2948, 0.1195, 0.2182]], "relaxed_in": "r²SCAN+rVV10", "starting_structure": "a calculated one from the Materials Project"}}, "values": {"exfoliation_energy_meV_per_Å2": 28.5, "exfoliation_energy_meV_per_atom": 61, "exfoliation_energy_without_relaxing_the_layer_meV_per_Å2": 37.8, "layer_band_gap_eV": 4.64, "layer_gap_is_direct": null, "layer_least_direct_gap_eV": 4.65, "layer_least_direct_gap_at": "Γ", "layer_band_gap_hse06_eV": 5.1, "layer_ionisation_energy_eV": 6.16, "layer_electron_affinity_eV": 1.52, "layer_magnetic_order": "none", "layer_thickness_between_outermost_nuclei_Å": 4.65, "layer_strain_when_freed_percent": {"least": -3.4, "greatest": -2.6}, "layer_spacing_in_the_crystal_Å": 5.92, "shortest_contact_between_layers_Å": 2.35}, "ground_state": {"method": "r²SCAN+rVV10", "program": "dft", "energy_above_hull_meV_per_atom": 0, "magnetic_order": "none"}, "notes_on_the_results": {"notes": ["The layer changes its shape when it's freed, with atoms moving by up to 0.8 Å.", "In the search for a better stacking of the layers, at least one stacking formed or broke a bond as its atoms relaxed, and is counted as it was before that.", "The layer's gap comes out indirect, with its valence top at a point 0.5 of the way from Γ to X and its conduction bottom at Γ, but by under 0.1 eV, too little for the method to settle.", "In HSE06, by the DFT code, at the same positions and without spin–orbit coupling, the layer's gap is 5.10 eV, direct or nearly so. The crystal's gap in HSE06 is 5.74 eV."]}, "run_times": {"this_property": ["r²SCAN+rVV10 single point, 18 runs (32 atoms): from 6 s to 12 s (both of those: 60 k-points) on 16 vCPUs (AMD EPYC), summing to 2.6 min.", "r²SCAN+rVV10 relaxation in a fixed cell, 10 runs (32 atoms): from 11 s (12 k-points, cell with vacuum, 5 steps) to 29 s (60 k-points, 14 steps) on 16 vCPUs (AMD EPYC), summing to 3.2 min.", "r²SCAN+rVV10 single point with band energies, 2 runs (32 atoms, 12 k-points, cell with vacuum): 15 s (bands at 15 k-points) and 27 s (bands at 47 k-points) on 16 vCPUs (AMD EPYC).", "HSE06 single point with band energies (32 atoms, 4 k-points, bands at 2 k-points, cell with vacuum): 22 s on 32 vCPUs (AMD EPYC).", "HSE06 single point with band energies (32 atoms, 20 k-points, bands at 2 k-points): 23 s on 16 vCPUs (AMD EPYC).", "Together these used 2.0 vCPU-hours."]}}